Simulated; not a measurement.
{"formula": "Rb3Ce2ThS6", "space_group": "C2/m", "property": "relaxed structure and formation energy", "method": {"name": "r²SCAN+rVV10", "program": "our DFT code", "known_error": "On compounds with a large volume per atom in our tests, it missed measured formation enthalpies by 0.06 eV per atom and volumes by 1.7% on average. Its competing phases and elements may have used any of our builds. Put on one zero, their energies agreed within 0.13 meV per atom in nine of ten, but about one magnetic run in fifty ended in another state."}, "notes": ["A learned potential took the relaxation's first steps, and DFT finished it. No distortion of lower symmetry was looked for, except any that an order of spins or orbitals brings, so the crystal may be unstable against one.", "The values with spin–orbit coupling rest on a further run, with no atom moved and the spins started along c. All the others leave it out. In our tests on ThN and ThTe, the coupling raised the formation energy by 0.01 eV per atom in our DFT code, but by 0.06 and 0.03 in VASP.", "The hull is built from a list of measured and predicted phases of these elements, in the same method. Most of those were relaxed by a learned potential and then loosely by DFT, which in a few left the potential's cell as it was.", "In our tests the cohesive energies of Th to Cm missed by up to 1 eV per atom.", "The states at the Fermi level are averaged over about 0.1 eV.", "A label such as Rb1 counts that element's sites, in the structure's order.", "The formation energy is relative to bcc Rb, fcc Ce, fcc Th and orthorhombic S₈.", "Our list of phases has no other structure of this formula, so none was compared.", "r²SCAN leaves the 4f electron of trivalent Ce at the Fermi level, which can make an insulator a metal. A partly filled 4f shell has several states in r²SCAN, and a calculation can end in one that is up to 0.1 eV per atom above the lowest.", "Thorium has no stable isotope, so this crystal is radioactive.", "r²SCAN+rVV10 can give a metal moments that are too large, or that the real one lacks, and can choose the wrong order.", "The moment on Ce is the spin alone, without the orbital moment, which opposes the spin and is usually larger."], "caution": "Some of these results are doubtful; see the notes after them.", "structure": {"cell": {"a": 7.289, "b": 12.625, "c": 7.998, "beta": 107.68}, "sites": [["Rb", "2a", 0, 0, 0], ["Rb", "4g", 0, 0.3309, 0], ["Ce", "4h", 0, 0.1665, 0.5], ["Th", "2d", 0, 0.5, 0.5], ["S", "4i", 0.2424, 0, 0.7021], ["S", "8j", 0.2297, 0.3375, 0.7013]], "relaxed_in": "r²SCAN+rVV10", "before_relaxation": {"source": "a calculated one from the Alexandria database", "space_group": "C2/m", "cell": {"a": 7.307, "b": 12.654, "c": 8.098, "beta": 107.5}, "sites": [["Rb", "2a", 0, 0, 0], ["Rb", "4g", 0, 0.3321, 0], ["Ce", "4h", 0, 0.1665, 0.5], ["Th", "2d", 0, 0.5, 0.5], ["S", "4i", 0.2397, 0, 0.6983], ["S", "8j", 0.2292, 0.3367, 0.6979]]}}, "values": {"formation_energy_eV_per_atom": -2.061, "energy_above_hull_meV_per_atom": 19, "cohesive_energy_eV_per_atom": 5.06, "band_gap_eV": 0.0, "states_at_fermi_level_per_eV_per_atom": 0.62, "unenhanced_sommerfeld_coefficient_mJ_per_K2_per_mol_of_atoms": 1.45, "density_g_per_cm3": 4.55, "volume_Å3_per_atom": 29.22, "magnetic_order": "antiferromagnetic", "kind_of_order_is_decided_in_this_method": false, "net_moment_μB_per_formula_unit": 0.0, "formation_energy_with_spin_orbit_eV_per_atom": -2.06, "band_gap_with_spin_orbit_eV": 0.0, "dimensions_of_bonding": 3, "is_polar": false, "nearest_neighbours_Å": {"Th–S": 2.82, "Ce–S": 2.9, "Rb–S": 3.31}, "neighbours": {"Rb1": "6 S (4 at 3.31 and 2 at 3.37 Å) [RbS₆ octahedron, angles 77 to 103°]", "Rb2": "6 S (2 at 3.31, 2 at 3.32 and 2 at 3.35 Å) [RbS₆ octahedron, angles 76 to 102°]", "Ce": "6 S at 2.90 Å [CeS₆ octahedron, angles 84 to 95°]", "Th": "6 S (4 at 2.82 and 2 at 2.83 Å) [ThS₆ octahedron, angles 87 to 93°]", "S1": "1 Th at 2.83 Å, 2 Ce at 2.90 Å and 3 Rb (2 at 3.32 and 1 at 3.37 Å)", "S2": "1 Th at 2.82 Å, 2 Ce at 2.90 Å and 3 Rb (2 at 3.31 and 1 at 3.35 Å)"}, "lowest_mixture_of_other_formulas": [{"formula": "RbCeS2", "space_group": "R-3m", "share_of_atoms": 0.667, "formation_energy_eV_per_atom": -2.128, "structure_is_from": "the Materials Project"}, {"formula": "Rb2ThS3", "space_group": "C2/m", "share_of_atoms": 0.25, "formation_energy_eV_per_atom": -1.954, "structure_is_from": "Alexandria"}, {"formula": "ThS", "space_group": "Fm-3m", "share_of_atoms": 0.083, "formation_energy_eV_per_atom": -2.076, "structure_is_from": "the Materials Project"}], "energy_above_that_mixture_meV_per_atom": 19}, "notes_on_the_results": {"notes": ["Through its 6 S, Ce shares edges with 3 Ce and 3 Th. Through its 6 S, Th shares edges with 6 Ce. That count leaves out Rb.", "The magnetic order is undecided, since the lowest states are too close to rank with confidence.", "Its Fermi level lies about 0.3 eV above a gap of about 0.4 eV, with 2 electrons between them for every 24 atoms."]}, "run_times": {"relaxation_and_ground_state": ["The learned potential PET-MAD, first guess at the structure, which DFT may not use (12 atoms): 8 s on 4 vCPUs (AMD EPYC).", "Our DFT code, r²SCAN+rVV10 single point (12 atoms, 30 k-points, spin-polarised): 2.5 min on 4 vCPUs (Intel Xeon).", "Our DFT code, r²SCAN+rVV10 single point, 17 runs (spin-polarised): from 20 s (24 atoms, 50 k-points, light settings) to 4.4 min (24 atoms, 147 k-points) on 16 vCPUs, summing to 22 min.", "Our DFT code, r²SCAN+rVV10 relaxation (12 atoms, 108 k-points, spin-polarised, 6 steps): 5.4 min on 16 vCPUs (Intel Xeon).", "Our DFT code, r²SCAN+rVV10 single point, 5 runs (light settings): from 9 s (12 atoms, 100 k-points) to 96 s (24 atoms, 64 k-points, spin-polarised) on 16 vCPUs, summing to 3.9 min.", "Our DFT code, r²SCAN+rVV10 single point with band energies (24 atoms, 147 k-points, bands at 120 k-points, spin-polarised): 6.6 min on 16 vCPUs (Intel Xeon).", "Our DFT code, r²SCAN+rVV10 single point with density of states (24 atoms, 30 k-points, 240-point k-mesh for the density of states, spin-polarised): 52 s on 16 vCPUs (AMD EPYC).", "Our DFT code, r²SCAN+rVV10+SOC single point with density of states (24 atoms, 30 k-points, 240-point k-mesh for the density of states): 33 min on 16 vCPUs (Intel Xeon).", "Together these used 20 vCPU-hours."]}}